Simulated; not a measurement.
{"formula": "Sr2In3", "space_group": "Fdd2", "property": "Bader charges", "method": {"name": "r²SCAN, with Bader's analysis of the density", "program": "our DFT code", "known_error": "In our tests on over 100 crystals, our DFT code's and VASP's mean charges of an element differed by 0.01 e in the median, and by about 0.3 e at most, in perchlorates, where our DFT code's match a calculation with all the electrons."}, "notes": ["Sites are numbered by element in the order of the structure's list, and are given only where an element's atoms differ by 0.05 e or more.", "A Bader charge is not an oxidation state: in a salt it's usually smaller, and in an alloy it also counts how the atoms share the space.", "Our own script averages the atoms' charges, and gives any maximum of the density on a bond between two like atoms of a non-metal or metalloid to those atoms.", "Electrons between the atoms, as in an electride, count as an atom's unless the density has a maximum there."], "values": {"mean_charges_e": {"Sr": 1.32, "In": -0.88}, "charges_of_unlike_sites_e": {"In1": -0.84, "In2": -0.9}, "mean_basin_volumes_Å3": {"Sr": 22.4, "In": 38.4}}, "structure": {"cell": {"a": 11.327, "b": 16.853, "c": 6.705}, "sites": [["Sr", "16b", 0.0783, 0.1973, 0], ["In", "8a", 0, 0, 0.1928], ["In", "16b", 0.0724, 0.1216, 0.5122]], "relaxed_in": "r²SCAN", "starting_structure": "a calculated one from the Alexandria database"}, "ground_state": {"method": "r²SCAN", "program": "our DFT code", "energy_above_hull_meV_per_atom": 46, "magnetic_order": "none"}, "run_times": {"this_property": ["Our DFT code, r²SCAN single point with Bader charges (10 atoms, 300 k-points): 65 s on 4 vCPUs (AMD EPYC)."]}}